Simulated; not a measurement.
{"formula": "Li2SbBr6", "space_group": "Pnnm", "property": "Bader charges", "method": {"name": "r²SCAN+rVV10, with Bader's analysis of the density", "program": "our DFT code", "known_error": "In our tests on over 100 crystals, our DFT code's and VASP's mean charges of an element differed by 0.01 e in the median, and by about 0.3 e at most, in perchlorates, where our DFT code's match a calculation with all the electrons."}, "notes": ["A Bader charge is not an oxidation state: in a salt it's usually smaller, and in an alloy it also counts how the atoms share the space.", "Our own script averages the atoms' charges, and gives any maximum of the density on a bond between two like atoms of a non-metal or metalloid to those atoms.", "Electrons between the atoms, as in an electride, count as an atom's unless the density has a maximum there.", "The values leave out spin–orbit coupling.", "The remaining notes are on the crystal's structure and ground state.", "Without a U, r²SCAN+rVV10 can turn an insulating oxide or halide with moments into a metal.", "r²SCAN+rVV10 can give a metal moments that are too large, or that the real one lacks, and can choose the wrong order."], "caution": "The crystal's structure or ground state is in some doubt; see the notes after the results.", "structure": {"cell": {"a": 6.267, "b": 6.746, "c": 11.482}, "sites": [["Li", "4e", 0, 0, 0.1695], ["Sb", "2c", 0, 0.5, 0], ["Br", "4g", 0.244, 0.1727, 0], ["Br", "8h", 0.242, 0.6765, 0.1651]], "relaxed_in": "r²SCAN+rVV10", "starting_structure": "a calculated one from the Alexandria database"}, "values": {"mean_charges_e": {"Li": 0.91, "Sb": 1.58, "Br": -0.57}, "mean_basin_volumes_Å3": {"Li": 3.9, "Sb": 17.8, "Br": 36.2}}, "ground_state": {"method": "r²SCAN+rVV10", "program": "our DFT code", "energy_above_hull_meV_per_atom": 17, "magnetic_order": "antiferromagnetic", "kind_of_order_is_decided_in_this_method": false}, "notes_on_the_results": {"notes": ["The remaining notes are on the crystal's structure and ground state.", "The magnetic order is undecided, since the lowest states are too close to rank with confidence.", "By the formula's charges, its Sb has a partly filled s shell, so in the real crystal those ions may split into two valences, and have no moments. In our tests the lowest forms of BaBiO₃, SrBiO₃ and BiO₂ had two Bi sites and no moments."]}, "run_times": {"this_property": ["Our DFT code, r²SCAN+rVV10 single point with Bader charges (36 atoms, 128 k-points, spin-polarised): 1.8 min on 16 vCPUs (AMD EPYC)."]}}